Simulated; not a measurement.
{"step": "SiHF2* → SiHF* + F*", "face": "tetragonal MoSi₂(110)", "about": "Part of a network of reactions for the thermal atomic layer deposition of MoSi2 on itself. The slab was cut from the crystal at rev-vdW-DF2's lattice (a = 3.215, c = 7.867 Å), and is 6.8 Å thick, with its lowest 50% of atoms held and Mo and Si outermost. In rev-vdW-DF2 its surface energy is 8% above that of the lowest face that was tried, (112), at chemical potentials midway between those of the film's equilibria with its two neighbouring solids. In rev-vdW-DF2's tests of this slab with Cl, CO and an adatom, a finer k-mesh than the energies' moved an energy of adsorption by up to 0.005 eV (0.2%), a wider cell (where the site was the same) by 0.007 eV (0.3%), and more held layers by 0.04 eV (2.1%), where the percentages are of those energies' mean size. The film is taken to be this form of the crystal, though it may grow in another, or be amorphous.", "method": "Plane-wave PAW DFT in our DFT code. rev-vdW-DF2 made the structures and vibrations, from starts that learned potentials proposed, and r²SCAN+rVV10, optB88-vdW and RPBE are single points on those structures. optB88-vdW is close kin to rev-vdW-DF2, so their agreement shows little, and RPBE has no dispersion, so it binds large fragments too weakly. A star marks what is adsorbed. Each fragment is alone in its cell on a clean face, where a film that grows is crowded and rough. Energies are electronic, with no zero-point energy unless they say so. The slab is Mo28Si56, with its lowest 42 atoms held, in a cell of 1.25 nm² by 22.5 Å, with a dipole correction. Its k-mesh is 2×2 shifted for structures and 3×3 for energies, which are extrapolated from a Gaussian smearing of 0.2 eV. Each energy had a search for lower electronic states. rev-vdW-DF2's also tested for a magnet, and the other methods have spin only where it found one. Wavenumbers are with the slab held still, so by the reduced mass the stretch of a bond to one of its atoms is too low, by up to about half where that atom is much the lighter. Reactants and products are each at their lowest found, and apart, from runs that aren't among those timed here. Atoms count as bonded within 1.22 times the sum of their covalent radii plus 0.1 Å, and hollows of different stacking aren't told apart.", "search": "The learned potential PET-MAD began 18 scans and 40 guesses with the bonds half made, and refined the lowest, which it also tried at 24 other places. Another learned potential climbed from 32 copies of the lowest tops. DFT tried 4 of the lowest paths, and a lower one may exist. Moves between sites and conformers are taken to be faster than the step. One calculator jumped between all these structures, which is the likely cause of any warning on its trajectory's energy.", "known_errors": ["Against 15 barriers of small molecules on Ru, Rh, Ir and NiAl, derived from measurements (three are those of functionals that match molecular beams, one of them RPBE), the mean absolute error was 0.41 eV (46% of the mean size) in rev-vdW-DF2, 0.50 (55%) in r²SCAN+rVV10, 0.35 (39%) in optB88-vdW and 0.16 (18%) in RPBE. On average rev-vdW-DF2 put the 7 from the gas 0.56 eV (77%) too low, the 5 splittings on the surface 0.29 eV (31%) too low and the 3 recombinations 0.28 eV (22%) too high. In rev-vdW-DF2, 29 differences between them of over 0.2 eV (0.87 on average) were 58% off, and 86% had the right sign. So rev-vdW-DF2 missed our pass mark (0.2 eV and 25%, with differences under 50% off and 85% right in sign). RPBE met it. Trends between faces are barely tested. No measured case had a halogen, a precursor or a large ligand, or was on Mo or a silicide.", "A random 162 steps were searched again on PET-MAD alone, about three times as hard and from another seed. In rev-vdW-DF2 its top was over 0.1 eV lower (about 14% of a typical barrier) in 24, and that much higher in 11. Only 10 of the lower ones were converged saddles that lead to the products, and those were at most 0.5 eV lower.", "As a test of the program alone, VASP made r²SCAN+rVV10 single points on the same structures for 1099 steps of smaller fragments without spin. Its barriers differed from our DFT code's by a mean 0.004 eV (0.6% of their mean size), and by at most 0.03."], "outcome": "The top is a saddle that was converged on DFT's forces, with a negative curvature along its mode. DFT relaxations from its two sides gave the structures before and after it. Those could stop at 0.05 eV/Å, so either may be a shelf and no true minimum.", "top_above_the_reactants_eV": {"rev-vdW-DF2": 0.71, "r²SCAN+rVV10": 0.87, "optB88-vdW": 0.62, "RPBE": 0.68, "range": "0.25 eV, 35% of their mean size (0.25 eV without RPBE)"}, "reaction_energy_eV": {"rev-vdW-DF2": 0.33, "r²SCAN+rVV10": 0.35, "optB88-vdW": 0.35, "RPBE": 0.37, "range": "0.04 eV, 11% of their mean size (0.02 eV without RPBE)", "signs": "agree"}, "rates": {"about": "By transition-state theory, at kT/h over the highest in free energy of the top and the two sides, with no tunnelling, diffusion or count of equivalent paths. Where two fragments meet, a constant is per site, and is to be multiplied by both coverages. The adsorbate's atoms vibrate harmonically on a rigid slab, with imaginary modes and those under 50 cm⁻¹ raised to that, which understates the entropy of what is loosely bound.", "°C": [200, 300, 400], "forward": {"rev-vdW-DF2_zero_point_change_to_the_top_eV": -0.02, "rev-vdW-DF2_prefactor_over_the_top_at_300_°C_per_s": "1.1e+13", "log10_rate_constant_per_s": {"rev-vdW-DF2": [5.7, 7.0, 8.0], "r²SCAN+rVV10": [4.0, 5.6, 6.7], "optB88-vdW": [6.7, 7.8, 8.6], "RPBE": [6.0, 7.3, 8.2], "range": [2.7, 2.2, 1.9], "range_without_RPBE": [2.7, 2.2, 1.9]}}, "backward": {"rev-vdW-DF2_zero_point_change_to_the_top_eV": 0.02, "rev-vdW-DF2_prefactor_over_the_top_at_300_°C_per_s": "1.2e+13", "log10_rate_constant_per_s": {"rev-vdW-DF2": [8.9, 9.6, 10.2], "r²SCAN+rVV10": [7.3, 8.3, 9.0], "optB88-vdW": [10.0, 10.5, 10.9], "RPBE": [9.6, 10.3, 10.7], "range": [2.7, 2.2, 1.9], "range_without_RPBE": [2.7, 2.2, 1.9]}}}, "in_rev-vdW-DF2": {"apart": {"SiHF2*": "Si to 1 Mo and 2 Si; H to 1 Mo", "F*": "F to 1 Mo", "SiHF*": "Si to 2 Mo and 2 Si; H to 1 Mo"}, "along_the_path": {"before": {"eV_against_the_top_on_the_structures_mesh": -0.59, "parting_F1–Si2_Å": 1.64, "bonded": "Si to 1 Mo"}, "top": {"eV_against_the_top_on_the_structures_mesh": 0.0, "parting_F1–Si2_Å": 2.96, "bonded": "F to 1 Si; Si to 1 Mo"}, "after": {"eV_against_the_top_on_the_structures_mesh": -0.04, "parting_F1–Si2_Å": 3.67, "bonded": "F to 1 Si; Si to 1 Mo and 2 Si"}}, "at_the_top": {"bonds_to_the_slab_Å": {"F1–Si(s)": [1.68], "Si2–Mo(s)": [2.37]}, "own_bonds_Å": {"Si2–H3": 1.51, "Si2–F4": 1.62}, "bader_charge_e": -0.83, "bader_charges_e": {"F1": -0.89, "Si2": 1.55, "H3": -0.64, "F4": -0.86}, "work_function_eV": {"clean": 4.45, "with_it": 4.83}, "d_band_centre_of_the_bonded_atoms_when_clean_eV": -0.11, "largest_move_of_a_slab_atom_Å": 0.45, "wavenumbers_cm-1": "28i 43 80 117 159 184 333 499 532 812 843 2072", "structure_Å": "F1 0.00 0.00 2.11; Si2 0.92 -2.81 2.25; H3 -0.26 -2.96 3.18; F4 2.14 -2.92 3.31; Si(s) 0.25 -0.11 0.45; Mo(s) 1.09 -2.58 -0.10"}}, "run_times": ["a search for a fragment's poses with the learned potential PET-MAD (88 atoms): 593 s on 16 vCPUs (AMD EPYC).", "a search for a step's saddles with the learned potential PET-MAD (88 atoms): 1,302 s on 16 vCPUs (Intel Xeon).", "rev-vdW-DF2 search for a saddle and its ends in our DFT code, with the learned potential PET-MAD choosing the steps, 2 runs (88 atoms): 451 to 717 s each on 16 vCPUs (AMD EPYC, Intel Xeon).", "rev-vdW-DF2 relaxation of a slab in our DFT code (84 atoms): 23 s on 16 vCPUs (AMD EPYC).", "rev-vdW-DF2 single point on a slab in our DFT code, with a search for lower electronic states, 3 runs (84 to 88 atoms): 35 to 324 s each on 16 vCPUs (AMD EPYC, Intel Xeon).", "r²SCAN+rVV10 single point on a slab in our DFT code, with a search for lower electronic states, 2 runs (84 to 88 atoms): 251 to 444 s each on 16 vCPUs (Intel Xeon).", "optB88-vdW single point on a slab in our DFT code, with a search for lower electronic states, 2 runs (84 to 88 atoms): 54 to 63 s each on 16 vCPUs (Intel Xeon).", "RPBE single point on a slab in our DFT code, with a search for lower electronic states, 2 runs (84 to 88 atoms): 64 to 101 s each on 16 vCPUs (Intel Xeon).", "searches for saddles and their ends with a learned potential, and not DFT (88 atoms): 20 s on one shared H100.", "rev-vdW-DF2 force constants of an adsorbate by finite differences in our DFT code (88 atoms): 259 s on 16 vCPUs (AMD EPYC)."]}